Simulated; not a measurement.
{"formula": "GeSb4Te7", "space_group": "P-3m1", "property": "point defect", "of": {"defect": "Te vacancy", "site": ["Te", "2d", "1/3", "2/3", 0.6533]}, "method": {"name": "r²SCAN+rVV10 supercell at one k-point, searched from several starting structures in PBEsol, corrected for its size, and set against HSE06's band edges", "program": "VASP 6.6.1, with our DFT code for the band edges and the permittivity, and pydefect 0.10.1 for the correction", "known_error": "Seven anion vacancies' levels were 0.6 eV from measured ones on average; formation energies were 0.5 eV off for Schottky and Frenkel pairs, nearly all in halides, and a like calculation of neutral oxygen vacancies was 0.8 eV off."}, "notes": ["The remaining notes are on the crystal's structure and ground state.", "Without spin–orbit coupling, a narrow gap in r²SCAN+rVV10 of a compound of Sb, Te, Hg or Tl can be too wide as well as too narrow.", "With spin–orbit coupling a gap in r²SCAN+rVV10 is usually too narrow, so it needn't be nearer the real one than the gap without."], "caution": "Some of these results are doubtful; see the notes after them.", "structure": {"cell": {"a": 4.27, "c": 24.055}, "sites": [["Ge", "1a", 0, 0, 0], ["Sb", "2d", "1/3", "2/3", 0.1528], ["Sb", "2d", "1/3", "2/3", 0.4176], ["Te", "1b", 0, 0, 0.5], ["Te", "2c", 0, 0, 0.2234], ["Te", "2d", "1/3", "2/3", 0.6533], ["Te", "2d", "1/3", "2/3", 0.9304]], "relaxed_in": "r²SCAN+rVV10", "starting_structure": "a calculated one from the Materials Project"}, "values": {"host_band_gap_eV": 0.51, "stable_charges": [0], "further_charges_may_be_stable": true, "transition_levels": [], "formation_energy_with_fermi_level_at_valence_band_top_eV": {"0": 1.33}, "formation_energy_with_fermi_level_in_mid_gap_eV": 1.33, "growth_for_these_energies": {"favours_the_defect": "most", "chemical_potentials_from_elements_at_0_K_eV": {"Te": -0.14}, "in_equilibrium_with": ["elemental Ge", "solid GeSb₆Te₁₀ (structure by analogy)"]}}, "ground_state": {"method": "r²SCAN+rVV10", "program": "our DFT code", "energy_above_hull_meV_per_atom": 2, "magnetic_order": "none"}, "notes_on_the_results": {"notes": ["Charges from +2 to 0 were calculated, in a supercell of 84 atoms whose images lie 11.3 Å apart. There, at one mean-value k-point, away from Γ, VASP relaxed nine defect structures with PBEsol, and then, with r²SCAN+rVV10, the best at each charge that the defect held. A relaxation stops, often at its first step in the second functional, once it is predicted to gain under 4 meV more in the first or 8 meV in the second, and that gain is counted. One that runs out of steps may have up to 50 meV left. The size correction (after Kumagai and Oba) uses a static permittivity taken as 33 to over 200 by axis. In our DFT code's perturbation theory with r²SCAN a polar vibration is too near zero in frequency to fix the permittivity, and that vibration is taken as real and very soft. That functional gives this crystal a direct gap of only 0.35 eV, so the permittivity is a rough one, from a coarse k-mesh that avoids the points of high symmetry. Of three sites it is on the one that is lowest at a charge of +2, by 0.18 and 0.21 eV in PBEsol. Its other charges were started only there, and on another site its levels may differ. Of the four sites that Te has, only three were calculated.", "Aligned by the mean electrostatic potential, HSE06's valence-band top lies 0.11 eV below r²SCAN+rVV10's, and its conduction-band bottom 0.09 eV above r²SCAN+rVV10's, whose gap is 0.30 eV with the supercell's settings. Spin–orbit coupling is left out, and may narrow that gap by up to a few tenths of an eV. Unless it is said below, a deep level stays put while those edges move, so its depth changes by that edge's shift.", "The defect is neutral at every Fermi level, with no level in the gap.", "At a charge of 0, its 3 nearest Sb (at first 3.00 Å away) move by up to 0.1 Å outwards and 0.2 Å inwards.", "These energies put the crystal 2 meV per atom above its competing phases of other formulas, which is within the functional's error, so it is taken as level with them, which narrows the chemical potentials' range or fixes them.", "No run was made at a negative charge, since the search stops where PBEsol shows no level of the defect's own for more electrons, so such a state isn't ruled out."]}, "run_times": {"this_property": ["Our DFT code, r²SCAN single point, 2 runs (12 atoms): 7 s (27 k-points) and 13 s (144 k-points) on 4 vCPUs (AMD EPYC).", "Our DFT code, r²SCAN single point with band energies, 2 runs (12 atoms, 144 k-points): 7 s (bands at 38 k-points) and 11 s (bands at 72 k-points) on 16 vCPUs (AMD EPYC).", "Our DFT code, r²SCAN single point with band energies, 4 runs (12 atoms): from 12 s (98 k-points, bands at 4 k-points) to 17 s (144 k-points, bands at 12 k-points) on 4 vCPUs (AMD EPYC), summing to 58 s.", "Our DFT code, HSE06 single point with band energies (12 atoms, 98 k-points, bands at 5 k-points): 3.9 min on 16 vCPUs (AMD EPYC).", "Our DFT code, r²SCAN DFPT permittivity and Born charges with their ground state (12 atoms, 25 k-points): 2.1 min on 16 vCPUs (AMD EPYC).", "Our DFT code, r²SCAN DFPT Γ-point phonons with their ground state (12 atoms, 25 k-points): 8.1 min on 16 vCPUs (AMD EPYC).", "pydefect, finite-size charge corrections, 7 runs: 3 to 4 s each on 4 vCPUs (AMD EPYC), summing to 25 s.", "Its runs, timed or not, include those on the perfect crystal, and any on an element, but not those behind its hull of competing phases."]}}